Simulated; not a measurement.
{"formula": "Co", "space_group": "P6_3/mmc", "property": "relaxed structure and ground state", "method": {"name": "vdW-DF-cx", "program": "VASP 6.6.1", "in_general": "The crystal is relaxed with density functional theory in VASP, a plane-wave PAW code, using vdW-DF-cx, a nonlocal van der Waals functional, with spin. DFT starts from a learned potential's guess (PET-MAD or PET-OMat) where that lies near the starting structure, and from the starting structure too where the guess goes far. A few collinear magnetic orders are tried wherever a moment survives, and the relaxation keeps the starting symmetry unless such an order lowers it. All this is at 0 K, for perfectly ordered crystals, without zero-point energy, spin–orbit coupling or a Hubbard U. VASP gives the energies, forces and stresses, and our own optimiser moves the atoms and the cell, with the stress corrected for the finite cutoff.", "caveats": ["This functional's exchange is a GGA's, which makes a magnetic insulator's gap far too narrow, or closes it. In our test rev-vdW-DF2 gave NiCl₂ 1.0 eV, where HSE06 gave 4.2."]}, "notes": ["This functional's exchange is a GGA's, which makes a magnetic insulator's gap far too narrow, or closes it. In our test rev-vdW-DF2 gave NiCl₂ 1.0 eV, where HSE06 gave 4.2."], "values": {"volume_Å3_per_atom": 10.45, "density_g_per_cm3": 9.36, "formation_energy_eV_per_atom": 0.0, "band_gap_eV": 0.0, "magnetic_order": "ferromagnetic", "net_spin_moment_μB_per_formula_unit": 1.59, "largest_atomic_spin_moment_μB": 1.66}, "structure": {"cell": {"a": 2.463, "c": 3.977}, "sites": [["Co", "2c", "1/3", "2/3", 0.25]], "relaxed_in": "vdW-DF-cx", "starting_structure": "a measured one from the Crystallography Open Database", "before_relaxation": {"space_group": "P6_3/mmc", "cell": {"a": 2.507, "c": 4.07}, "sites": [["Co", "2c", "1/3", "2/3", 0.25]]}}, "measured": ["Measured at an unlisted temperature: a = 2.507 Å and c = 4.070 Å (Taylor and Floyd, Acta Crystallographica, 1950; COD 9010967). The relaxed volume is 5.7% smaller."], "notes_on_the_results": {"notes": ["Relaxed Co: space group P6_3/mmc, 2 atoms in the primitive cell, 10.45 Å³ per atom, 9.36 g/cm³", "Neighbours: Co has 12 Co (6 at 2.44 and 6 at 2.46 Å) [anticuboctahedron].", "Formation energy: 0.000 eV per atom, from ferromagnetic hcp Co (space group P6_3/mmc).", "Magnetism: ferromagnetic, with a net moment of 1.59 μB per formula unit (μ₀M = 1.775 T). The moments within atomic spheres, whose radii are about 0.4 of each atom's shortest bond and so grow with it, are Co 1.66 μB.", "This is the lowest state found from nine collinear starts. On the structure relaxed from parallel spins, rougher runs with fewer k-points give the states these energies in meV per Co, by the share of Co–Co pairs that are opposed: parallel, 0; 1/4 at 2.45 Å and half at 3.47 Å, +119; half at 2.45 Å and 2/3 at 3.47 Å (1.1 μB on Co), +169; half at 2.45 Å and all at 3.47 Å (1.0 μB on Co), +188. With each relaxed and with the full k-points, the best other state lies 108 meV per Co higher. The list leaves out further states, from +200 up.", "Band gap (vdW-DF-cx): none, so it is a metal. The density of states at the Fermi level, averaged over about 0.1 eV, is 0.83 per eV per atom. Its spin polarisation is 63%, in favour of the minority spin."]}, "run_times": {"this_calculation": ["VASP, vdW-DF-cx single point, 12 runs (light settings): from 15 s (2 atoms, 2,250 k-points) to 5.5 min (8 atoms, 640 k-points, spin-polarised) on 16 vCPUs, summing to 20 min.", "The learned potential PET-OMat, finite-difference Hessian to precondition DFT's relaxation, 4 runs: from 9 s to 12 s (both of those: 2 atoms) on 4 vCPUs (AMD EPYC), summing to 41 s.", "VASP, vdW-DF-cx relaxation, 4 runs (spin-polarised): from 1.7 min (2 atoms, 2,560 k-points, 3 steps) to 8.1 min (4 atoms, 3,388 k-points, 3 steps) on 16 vCPUs, summing to 14 min.", "VASP, vdW-DF-cx single point with band energies (2 atoms, 6,776 k-points, bands at 356 k-points, spin-polarised): 85 s on 16 vCPUs (AMD EPYC).", "Together these used 9.4 vCPU-hours."]}}